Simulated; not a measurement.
{"formula": "C6O10N10F2", "space_group": "P2_1/c", "property": "vacancy", "of": {"defect": "N vacancy", "charge": 0}, "method": {"name": "r²SCAN+rVV10 supercell, relaxed in a fixed cell", "program": "dft", "known_error": "In 25 pure metals the vacancy's energy was 0.3 eV from the measured one on average and up to 1.1 eV off, and five vacancies other than O's in compounds with a gap were 0.2 to 1.1 eV too low; no alloy or metallic compound was checked, and of magnetic compounds only two oxides, whose O vacancies were 0.3 and 0.9 eV too high."}, "notes": ["Only the neutral defect was calculated, though in a crystal with a gap a charged one may cost less.", "An element's sites are numbered in the order in which the structure lists them.", "The remaining notes are on the crystal's structure and ground state.", "In a crystal of molecules, the gap in r²SCAN+rVV10 was typically 35 to 45% narrower than by G₀W₀ in our tests."], "values": {"formation_energy_with_its_atom_put_in_its_element_eV": null, "element_as": null, "change_of_net_moment_muB": null}, "structure": {"cell": {"a": 7.104, "b": 7.616, "c": 14.172, "beta": 118.42}, "sites": [["C", "4e", 0.199, 0.138, 0.0081], ["C", "4e", 0.2331, 0.2422, 0.6909], ["C", "4e", 0.2761, 0.2463, 0.5982], ["O", "4e", 0.0645, 0.7097, 0.7813], ["O", "4e", 0.0717, 0.5761, 0.919], ["O", "4e", 0.3355, 0.539, 0.2691], ["O", "4e", 0.4336, 0.1915, 0.5065], ["O", "4e", 0.4394, 0.6762, 0.6585], ["N", "4e", 0.0072, 0.1691, 0.6599], ["N", "4e", 0.0491, 0.0045, 0.973], ["N", "4e", 0.3004, 0.1747, 0.9537], ["N", "4e", 0.3933, 0.1119, 0.7767], ["N", "4e", 0.419, 0.143, 0.5955], ["F", "4e", 0.2565, 0.1048, 0.2386]], "relaxed_in": "r²SCAN+rVV10", "starting_structure": "a measured one from the Crystallography Open Database"}, "ground_state": {"method": "r²SCAN+rVV10", "program": "dft", "energy_above_hull_meV_per_atom": 909, "magnetic_order": "none"}, "notes_on_the_results": {"notes": ["Its energy isn't settled. With the atom put back, the supercell doesn't return to the crystal's state, but stays 3.92 eV above it. In a supercell of 112 atoms that repeats every 10.4 Å, the calculation gave −0.29 eV for the vacancy on N2, against N₂ molecules. Relaxed again without the vacancy, the supercell stays 3.92 eV above the undistorted crystal, so the vacancy is set against the undistorted one, with only 0.05 eV taken off for that. The cell's net moment changed by 1.00 μB. A lone vacancy's energy in this crystal may be very different, so nothing here counts as a value. A learned potential (PET-OMat) finds the crystal itself ready to distort, which may be its own error, so DFT started from the undistorted crystal. Other minima weren't looked for, and one may be lower."]}, "run_times": {"this_property": ["The learned potential PET-OMat, relaxations of a supercell with a vacancy (111 atoms, 5 defect positions): 3.8 min on 16 vCPUs (AMD EPYC).", "r²SCAN+rVV10 relaxation in a fixed cell, 11 runs (4 k-points): from 53 s (111 atoms, spin-polarised, 6 steps) to 2.5 min (112 atoms, 25 steps) on 16 vCPUs, summing to 15 min.", "r²SCAN+rVV10 single point, 14 runs: from 9 s (56 atoms, 8 k-points) to 2.4 min (111 atoms, 18 k-points, spin-polarised) on 16 vCPUs, summing to 9.2 min.", "Together these used 7.5 vCPU-hours.", "Its runs, timed or not, include those on the perfect crystal, but not any shared ones behind its element's energy."]}}